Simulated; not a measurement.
{"material": "amorphous Be₀.₉Lu₀.₁O₀.₆₄N₀.₂₇ on GaN", "family": "amorphous insulators on GaN and silicon carbide", "design": {"channel": "GaN", "host": "Be", "guest": "Lu", "share": 0.1, "nitrogen": 0.3}, "what": "one periodic stack of amorphous Be₀.₉Lu₀.₁O₀.₆₄N₀.₂₇ and GaN(0001), with two interfaces", "formula": "Be72Ga120Lu8H18N144O57", "method": "Quenched from the melt with the learned potential PET-MAD, and partly relaxed in r²SCAN with the channel's inner planes held. The barriers use this stack's line-up, HSE06 edges for the channel, and dielectric-dependent PBE0 edges for the vibrating glass. The channel is two mirrored halves, whose backs are capped with hydrogen and face each other across a gap.", "check_against_measurements": {"summary": "Barriers for holes were compared with 18 photoemission values from three groups, mostly of simple oxides on GaN. A change of insulator within one group's values was 0.63 eV off, against 1.03 eV for predicting no change, but among the metal oxides alone it was hardly better than predicting no change. Barriers for electrons failed the same check (1.6 eV off, no better than no change), and oxynitrides, the interface's own dipole and the other properties are unchecked.", "properties": {"barrier for holes": {"bar": "missed, with an error in a change of 0.63 eV, where 0.5 was allowed and predicting no change gives 1.03", "least_change_taken_as_resolved": "0.65 eV"}}, "failed": {"barrier for electrons": "an error in a change of 1.63 eV, against a bar of 0.50 and 1.60 for predicting no change"}}, "known_limit": "Against 12 measured cases on GaN and SiC, ten of this method's conduction edges were within about 0.8 eV, as often high as low. MgO's was about 3 eV too low, and that of an oxide of Al and Ti 1.5 eV too high. So a change in the barrier for electrons between insulators was no better than predicting none.", "caveats": ["By our own rule, a cell is partly crystallised if its cations' strongest Bragg peak is over half a perfect crystal's. Glassy ones have 0.15 to 0.4 of it, and some lie between.", "The hybrid's gaps of these glasses can miss those of real films by about 2 eV either way. Silica's is 9.9 eV against a measured 8.9 (Afanas'ev and Stesmans, 2000), and MgO's barriers on GaN are 2.3 eV for holes and 0.1 for electrons, against a measured 1.2 and 2.8 (Supardan and colleagues, 2019)."], "quench_ps": 14.7, "partly_crystallised": false, "strongest_bragg_peak_of_the_cations": 0.218, "barriers_ev": {"electrons": 2.21, "holes": 0.372}, "r2scan_gap_at_one_k_point_ev": 1.894, "largest_force_left_ev_angstrom": 0.046, "structure_from_learned_potential": {"lattice_angstrom": [[9.567, 5.524, 0.0], [-9.567, 5.524, 0.0], [0.0, 0.0, 44.813]], "sites_fractional": [["Ga", 0.0025, 0.505, 0.6256], ["Ga", 0.1657, 0.832, 0.6249], ["Ga", 0.9998, 0.9969, 0.6213], ["Ga", 0.1624, 0.3247, 0.6261], ["Ga", 0.3368, 0.6616, 0.6272], ["Ga", 0.3329, 0.1597, 0.6283], ["Ga", 0.4915, 0.4892, 0.6257], ["Ga", 0.6721, 0.8351, 0.6253], ["Ga", 0.5051, 0.0028, 0.6245], ["Ga", 0.674, 0.3379, 0.6261], ["Ga", 0.8359, 0.6671, 0.6244], ["Ga", 0.8373, 0.1729, 0.6275], ["N", 0.173, 0.6675, 0.6124], ["N", 0.3356, 0.9979, 0.6122], ["N", 0.1709, 0.1651, 0.6106], ["N", 0.3286, 0.4931, 0.6122], ["N", 0.5019, 0.8319, 0.6118], ["N", 0.4999, 0.3272, 0.6129], ["N", 0.6607, 0.6616, 0.6128], ["N", 0.8336, 0.003, 0.6112], ["N", 0.6701, 0.1697, 0.6118], ["N", 0.837, 0.5019, 0.6101], ["N", 0.0025, 0.8319, 0.6092], ["N", 0.0031, 0.3372, 0.6122], ["Ga", 0.1676, 0.6666, 0.5684], ["Ga", 0.3335, 0.0002, 0.5682], ["Ga", 0.1683, 0.1673, 0.5676], ["Ga", 0.3324, 0.4991, 0.5682], ["Ga", 0.4999, 0.8328, 0.5681], ["Ga", 0.4999, 0.3319, 0.5687], ["Ga", 0.6658, 0.666, 0.5683], ["Ga", 0.8327, 0.0009, 0.5677], ["Ga", 0.6677, 0.1675, 0.5681], ["Ga", 0.8338, 0.5, 0.5674], ["Ga", 0.0005, 0.8327, 0.5667], ["Ga", 0.0003, 0.3338, 0.5684], ["N", 0.0, 0.5, 0.5539], ["N", 0.1667, 0.8333, 0.5539], ["N", 0.0, 0.0, 0.5539], ["N", 0.1667, 0.3333, 0.5539], ["N", 0.3333, 0.6667, 0.5539], ["N", 0.3333, 0.1667, 0.5539], ["N", 0.5, 0.5, 0.5539], ["N", 0.6667, 0.8333, 0.5539], ["N", 0.5, 0.0, 0.5539], ["N", 0.6667, 0.3333, 0.5539], ["N", 0.8333, 0.6667, 0.5539], ["N", 0.8333, 0.1667, 0.5539], ["Ga", 0.0, 0.5, 0.5102], ["Ga", 0.1667, 0.8333, 0.5102], ["Ga", 0.0, 0.0, 0.5102], ["Ga", 0.1667, 0.3333, 0.5102], ["Ga", 0.3333, 0.6667, 0.5102], ["Ga", 0.3333, 0.1667, 0.5102], ["Ga", 0.5, 0.5, 0.5102], ["Ga", 0.6667, 0.8333, 0.5102], ["Ga", 0.5, 0.0, 0.5102], ["Ga", 0.6667, 0.3333, 0.5102], ["Ga", 0.8333, 0.6667, 0.5102], ["Ga", 0.8333, 0.1667, 0.5102], ["N", 0.1667, 0.6667, 0.4959], ["N", 0.3333, 1.0, 0.4959], ["N", 0.1667, 0.1667, 0.4959], ["N", 0.3333, 0.5, 0.4959], ["N", 0.5, 0.8333, 0.4959], ["N", 0.5, 0.3333, 0.4959], ["N", 0.6667, 0.6667, 0.4959], ["N", 0.8333, 1.0, 0.4959], ["N", 0.6667, 0.1667, 0.4959], ["N", 0.8333, 0.5, 0.4959], ["N", 0.0, 0.8333, 0.4959], ["N", 1.0, 0.3333, 0.4959], ["Ga", 0.1667, 0.6667, 0.4522], ["Ga", 0.3333, 1.0, 0.4522], ["Ga", 0.1667, 0.1667, 0.4522], ["Ga", 0.3333, 0.5, 0.4522], ["Ga", 0.5, 0.8333, 0.4522], ["Ga", 0.5, 0.3333, 0.4522], ["Ga", 0.6667, 0.6667, 0.4522], ["Ga", 0.8333, 1.0, 0.4522], ["Ga", 0.6667, 0.1667, 0.4522], ["Ga", 0.8333, 0.5, 0.4522], ["Ga", 0.0, 0.8333, 0.4522], ["Ga", 1.0, 0.3333, 0.4522], ["N", 0.0, 0.5, 0.438], ["N", 0.1667, 0.8333, 0.438], ["N", 0.0, 0.0, 0.438], ["N", 0.1667, 0.3333, 0.438], ["N", 0.3333, 0.6667, 0.438], ["N", 0.3333, 0.1667, 0.438], ["N", 0.5, 0.5, 0.438], ["N", 0.6667, 0.8333, 0.438], ["N", 0.5, 0.0, 0.438], ["N", 0.6667, 0.3333, 0.438], ["N", 0.8333, 0.6667, 0.438], ["N", 0.8333, 0.1667, 0.438], ["Ga", 0.0, 0.5, 0.3943], ["Ga", 0.1667, 0.8333, 0.3943], ["Ga", 0.0, 0.0, 0.3943], ["Ga", 0.1667, 0.3333, 0.3943], ["Ga", 0.3333, 0.6667, 0.3943], ["Ga", 0.3333, 0.1667, 0.3943], ["Ga", 0.5, 0.5, 0.3943], ["Ga", 0.6667, 0.8333, 0.3943], ["Ga", 0.5, 0.0, 0.3943], ["Ga", 0.6667, 0.3333, 0.3943], ["Ga", 0.8333, 0.6667, 0.3943], ["Ga", 0.8333, 0.1667, 0.3943], ["N", 0.1667, 0.6667, 0.38], ["N", 0.3333, 1.0, 0.38], ["N", 0.1667, 0.1667, 0.38], ["N", 0.3333, 0.5, 0.38], ["N", 0.5, 0.8333, 0.38], ["N", 0.5, 0.3333, 0.38], ["N", 0.6667, 0.6667, 0.38], ["N", 0.8333, 1.0, 0.38], ["N", 0.6667, 0.1667, 0.38], ["N", 0.8333, 0.5, 0.38], ["N", 0.0, 0.8333, 0.38], ["N", 1.0, 0.3333, 0.38], ["H", 0.3333, 1.0, 0.3572], ["H", 0.1667, 0.1667, 0.3572], ["H", 0.3333, 0.5, 0.3572], ["H", 0.5, 0.8333, 0.3572], ["H", 0.6667, 0.6667, 0.3572], ["H", 0.6667, 0.1667, 0.3572], ["H", 0.8333, 0.5, 0.3572], ["H", 0.0, 0.8333, 0.3572], ["H", 1.0, 0.3333, 0.3572], ["Ga", 0.0027, 0.5051, 0.0004], ["Ga", 0.1633, 0.8354, 1.0], ["Ga", 0.995, 0.0023, 0.0011], ["Ga", 0.1649, 0.3331, 0.0028], ["Ga", 0.3252, 0.6594, 0.9988], ["Ga", 0.3315, 0.1686, 0.0008], ["Ga", 0.4993, 0.5008, 0.0001], ["Ga", 0.6552, 0.8274, 0.9973], ["Ga", 0.4881, 0.989, 0.9958], ["Ga", 0.6714, 0.3364, 0.9982], ["Ga", 0.8324, 0.6654, 0.0033], ["Ga", 0.8252, 0.166, 0.0012], ["N", 0.166, 0.6704, 0.0143], ["N", 0.3302, 0.0012, 0.0132], ["N", 0.1632, 0.1644, 0.0153], ["N", 0.3315, 0.4978, 0.0158], ["N", 0.4917, 0.8282, 0.0139], ["N", 0.5031, 0.3336, 0.0132], ["N", 0.6657, 0.668, 0.0148], ["N", 0.8248, 0.996, 0.0132], ["N", 0.6554, 0.1618, 0.0125], ["N", 0.8338, 0.4979, 0.015], ["N", 0.9988, 0.8378, 0.0146], ["N", 0.9958, 0.334, 0.0143], ["Ga", 0.1675, 0.6673, 0.0579], ["Ga", 0.3339, 0.0, 0.0573], ["Ga", 0.1665, 0.1662, 0.0586], ["Ga", 0.3339, 0.5007, 0.0585], ["Ga", 0.4992, 0.8329, 0.0571], ["Ga", 0.5012, 0.334, 0.0575], ["Ga", 0.666, 0.6675, 0.058], ["Ga", 0.8313, 0.9984, 0.0575], ["Ga", 0.6637, 0.1655, 0.057], ["Ga", 0.8332, 0.4988, 0.0584], ["Ga", 0.0007, 0.8344, 0.0583], ["Ga", 0.9993, 0.3336, 0.0581], ["N", 0.0, 0.5, 0.0722], ["N", 0.1667, 0.8333, 0.0722], ["N", 0.0, 0.0, 0.0722], ["N", 0.1667, 0.3333, 0.0722], ["N", 0.3333, 0.6667, 0.0722], ["N", 0.3333, 0.1667, 0.0722], ["N", 0.5, 0.5, 0.0722], ["N", 0.6667, 0.8333, 0.0722], ["N", 0.5, 0.0, 0.0722], ["N", 0.6667, 0.3333, 0.0722], ["N", 0.8333, 0.6667, 0.0722], ["N", 0.8333, 0.1667, 0.0722], ["Ga", 0.0, 0.5, 0.1159], ["Ga", 0.1667, 0.8333, 0.1159], ["Ga", 0.0, 0.0, 0.1159], ["Ga", 0.1667, 0.3333, 0.1159], ["Ga", 0.3333, 0.6667, 0.1159], ["Ga", 0.3333, 0.1667, 0.1159], ["Ga", 0.5, 0.5, 0.1159], ["Ga", 0.6667, 0.8333, 0.1159], ["Ga", 0.5, 0.0, 0.1159], ["Ga", 0.6667, 0.3333, 0.1159], ["Ga", 0.8333, 0.6667, 0.1159], ["Ga", 0.8333, 0.1667, 0.1159], ["N", 0.1667, 0.6667, 0.1302], ["N", 0.3333, 1.0, 0.1302], ["N", 0.1667, 0.1667, 0.1302], ["N", 0.3333, 0.5, 0.1302], ["N", 0.5, 0.8333, 0.1302], ["N", 0.5, 0.3333, 0.1302], ["N", 0.6667, 0.6667, 0.1302], ["N", 0.8333, 1.0, 0.1302], ["N", 0.6667, 0.1667, 0.1302], ["N", 0.8333, 0.5, 0.1302], ["N", 0.0, 0.8333, 0.1302], ["N", 1.0, 0.3333, 0.1302], ["Ga", 0.1667, 0.6667, 0.1739], ["Ga", 0.3333, 1.0, 0.1739], ["Ga", 0.1667, 0.1667, 0.1739], ["Ga", 0.3333, 0.5, 0.1739], ["Ga", 0.5, 0.8333, 0.1739], ["Ga", 0.5, 0.3333, 0.1739], ["Ga", 0.6667, 0.6667, 0.1739], ["Ga", 0.8333, 1.0, 0.1739], ["Ga", 0.6667, 0.1667, 0.1739], ["Ga", 0.8333, 0.5, 0.1739], ["Ga", 0.0, 0.8333, 0.1739], ["Ga", 1.0, 0.3333, 0.1739], ["N", 0.0, 0.5, 0.1882], ["N", 0.1667, 0.8333, 0.1882], ["N", 0.0, 0.0, 0.1882], ["N", 0.1667, 0.3333, 0.1882], ["N", 0.3333, 0.6667, 0.1882], ["N", 0.3333, 0.1667, 0.1882], ["N", 0.5, 0.5, 0.1882], ["N", 0.6667, 0.8333, 0.1882], ["N", 0.5, 0.0, 0.1882], ["N", 0.6667, 0.3333, 0.1882], ["N", 0.8333, 0.6667, 0.1882], ["N", 0.8333, 0.1667, 0.1882], ["Ga", 0.0, 0.5, 0.2318], ["Ga", 0.1667, 0.8333, 0.2318], ["Ga", 0.0, 0.0, 0.2318], ["Ga", 0.1667, 0.3333, 0.2318], ["Ga", 0.3333, 0.6667, 0.2318], ["Ga", 0.3333, 0.1667, 0.2318], ["Ga", 0.5, 0.5, 0.2318], ["Ga", 0.6667, 0.8333, 0.2318], ["Ga", 0.5, 0.0, 0.2318], ["Ga", 0.6667, 0.3333, 0.2318], ["Ga", 0.8333, 0.6667, 0.2318], ["Ga", 0.8333, 0.1667, 0.2318], ["N", 0.1667, 0.6667, 0.2461], ["N", 0.3333, 1.0, 0.2461], ["N", 0.1667, 0.1667, 0.2461], ["N", 0.3333, 0.5, 0.2461], ["N", 0.5, 0.8333, 0.2461], ["N", 0.5, 0.3333, 0.2461], ["N", 0.6667, 0.6667, 0.2461], ["N", 0.8333, 1.0, 0.2461], ["N", 0.6667, 0.1667, 0.2461], ["N", 0.8333, 0.5, 0.2461], ["N", 0.0, 0.8333, 0.2461], ["N", 1.0, 0.3333, 0.2461], ["H", 0.3333, 1.0, 0.2689], ["H", 0.1667, 0.1667, 0.2689], ["H", 0.3333, 0.5, 0.2689], ["H", 0.5, 0.8333, 0.2689], ["H", 0.6667, 0.6667, 0.2689], ["H", 0.6667, 0.1667, 0.2689], ["H", 0.8333, 0.5, 0.2689], ["H", 0.0, 0.8333, 0.2689], ["H", 1.0, 0.3333, 0.2689], ["Be", 0.4146, 0.6966, 0.8431], ["Be", 0.0672, 0.2534, 0.8508], ["Be", 0.2232, 0.5409, 0.8126], ["Be", 0.8753, 0.8692, 0.7812], ["Be", 0.348, 0.7178, 0.8989], ["O", 0.9236, 0.7697, 0.7636], ["O", 0.5292, 0.8491, 0.7597], ["N", 0.9302, 0.6491, 0.8132], ["N", 0.9443, 0.835, 0.9178], ["Be", 0.241, 0.4436, 0.8827], ["O", 0.9411, 0.2633, 0.7673], ["O", 0.3187, 0.1998, 0.9593], ["O", 0.5292, 0.987, 0.6662], ["Be", 0.8837, 0.7732, 0.8236], ["Be", 0.707, 0.0609, 0.8338], ["O", 0.0084, 0.0489, 0.9577], ["O", 0.7381, 0.7461, 0.8021], ["N", 0.5986, 0.7698, 0.8542], ["Be", 0.4247, 0.1888, 0.7303], ["Be", 0.6774, 0.3063, 0.731], ["O", 0.7777, 0.9934, 0.8168], ["Lu", 0.7319, 0.553, 0.7827], ["Be", 0.9898, 0.7741, 0.9459], ["O", 0.1611, 0.2366, 0.761], ["N", 0.5217, 0.6056, 0.718], ["Be", 0.6283, 0.3507, 0.8451], ["O", 0.7105, 0.0558, 0.8686], ["Be", 0.1461, 0.1248, 0.6695], ["O", 0.0454, 0.2182, 0.8154], ["Be", 0.9098, 0.85, 0.678], ["N", 0.3245, 0.9763, 0.8111], ["Be", 0.0009, 0.5639, 0.7985], ["Be", 0.1695, 0.6211, 0.9422], ["O", 0.1579, 0.8239, 0.6673], ["Be", 0.5278, 0.0414, 0.7038], ["O", 0.7236, 0.3185, 0.8657], ["O", 0.9843, 0.6648, 0.7143], ["O", 0.0004, 0.5312, 0.6678], ["Be", 0.8715, 0.3449, 0.7531], ["O", 0.1584, 0.3129, 0.9616], ["Be", 0.87, 0.5125, 0.7298], ["Be", 0.0006, 0.3213, 0.904], ["Be", 0.6061, 0.8951, 0.8773], ["Be", 0.0124, 0.3213, 0.7982], ["Lu", 0.3446, 0.9234, 0.758], ["O", 0.2527, 0.0936, 0.8606], ["Be", 0.9769, 0.6687, 0.6779], ["O", 0.855, 0.6706, 0.9627], ["Be", 0.3422, 0.2559, 0.8447], ["O", 0.1565, 0.4156, 0.912], ["O", 0.2214, 0.6075, 0.7378], ["Be", 0.9913, 0.2029, 0.6826], ["O", 0.8988, 0.1442, 0.9128], ["Be", 0.803, 0.1952, 0.7065], ["Be", 0.9174, 0.1156, 0.9459], ["Be", 0.9323, 0.8081, 0.885], ["N", 0.844, 0.7258, 0.8585], ["Be", 0.3254, 0.0058, 0.8789], ["O", 0.7198, 0.3638, 0.956], ["Be", 0.8854, 0.4016, 0.8768], ["N", 0.3008, 0.6095, 0.9564], ["Be", 0.6921, 0.6911, 0.8653], ["Be", 0.3188, 0.1119, 0.7929], ["Be", 0.3738, 0.2941, 0.6863], ["O", 0.542, 0.1816, 0.7156], ["Lu", 0.6726, 0.8302, 0.7207], ["O", 0.005, 0.9941, 0.6625], ["Be", 0.271, 0.9702, 0.6833], ["O", 0.4568, 0.4499, 0.6686], ["N", 0.445, 0.9386, 0.955], ["Be", 0.5289, 0.4783, 0.7382], ["Lu", 0.6741, 0.5291, 0.6887], ["N", 0.4891, 0.307, 0.917], ["O", 0.7131, 0.3764, 0.6663], ["O", 0.659, 0.371, 0.8112], ["Be", 0.4964, 0.6388, 0.8778], ["Be", 0.1713, 0.1885, 0.9493], ["O", 0.2142, 0.7205, 0.9129], ["Be", 0.5238, 0.4078, 0.8889], ["Be", 0.5063, 0.8304, 0.6684], ["O", 0.3425, 0.9172, 0.7081], ["O", 0.8228, 0.1623, 0.9602], ["Be", 0.2679, 0.7981, 0.8079], ["N", 0.8449, 0.1904, 0.6698], ["Be", 0.4449, 0.3579, 0.946], ["O", 0.1373, 0.2652, 0.6667], ["O", 0.5031, 0.8483, 0.9044], ["O", 0.9818, 0.9318, 0.8106], ["N", 0.2983, 0.1331, 0.6715], ["Be", 0.1541, 0.1442, 0.8777], ["N", 0.6935, 0.4746, 0.7345], ["Be", 0.4593, 0.6326, 0.955], ["O", 0.8843, 0.3621, 0.9144], ["N", 0.8533, 0.6925, 0.6652], ["Be", 0.1888, 0.262, 0.7965], ["N", 0.3417, 0.7047, 0.8135], ["N", 0.3207, 0.245, 0.8084], ["O", 0.1693, 0.1284, 0.9142], ["O", 0.844, 0.9642, 0.7585], ["O", 0.478, 0.0614, 0.8637], ["Be", 0.6168, 0.289, 0.9287], ["N", 0.8415, 0.3522, 0.7167], ["N", 0.6755, 0.0364, 0.715], ["N", 0.8838, 0.8605, 0.7119], ["Lu", 0.2121, 0.6844, 0.695], ["Be", 0.7894, 0.1985, 0.9272], ["N", 0.1601, 0.7487, 0.7784], ["Lu", 0.7016, 0.6747, 0.9354], ["O", 0.6651, 0.8667, 0.668], ["Lu", 0.3993, 0.6273, 0.7648], ["O", 0.1441, 0.8357, 0.958], ["Be", 0.1098, 0.62, 0.7562], ["O", 0.6193, 0.1032, 0.8133], ["Be", 0.8808, 0.1258, 0.8779], ["O", 0.9869, 0.0824, 0.8621], ["O", 0.3895, 0.3109, 0.7216], ["N", 0.3185, 0.1014, 0.7561], ["Be", 0.6578, 0.2488, 0.7969], ["Be", 0.2809, 0.8817, 0.9385], ["O", 0.6314, 0.1576, 0.9157], ["Be", 0.9342, 0.768, 0.7294], ["Be", 0.851, 0.3788, 0.6802], ["Be", 0.0253, 0.7612, 0.7866], ["Be", 0.5256, 0.861, 0.9408], ["Be", 0.0357, 0.9912, 0.9264], ["Be", 0.3349, 0.1563, 0.9226], ["Be", 0.2185, 0.9609, 0.8394], ["Be", 0.8766, 0.4332, 0.9436], ["Be", 0.9534, 0.0458, 0.8255], ["O", 0.2213, 0.3086, 0.8651], ["N", 0.376, 0.6713, 0.67], ["Be", 0.6928, 0.8282, 0.8232], ["Be", 0.4861, 0.0356, 0.9263], ["N", 0.6107, 0.7913, 0.9552], ["O", 0.984, 0.5738, 0.8721], ["O", 0.5074, 0.4962, 0.7732], ["Be", 0.1244, 0.7071, 0.8824], ["Be", 0.6308, 0.1594, 0.878], ["Be", 0.272, 0.2126, 0.7477], ["Lu", 0.7118, 0.0496, 0.7688], ["N", 0.4997, 0.5104, 0.9577], ["Be", 0.4376, 0.5748, 0.687], ["O", 0.5914, 0.5829, 0.891], ["Be", 0.9322, 0.0038, 0.7287], ["Be", 0.0358, 0.231, 0.7469], ["O", 0.0598, 0.469, 0.8097], ["O", 0.9445, 0.5088, 0.7629], ["O", 0.3389, 0.0149, 0.9146], ["O", 0.4999, 0.359, 0.8565], ["Be", 0.3966, 0.4026, 0.7967], ["Be", 0.9197, 0.633, 0.8492], ["Be", 0.6999, 0.0305, 0.6781], ["N", 0.3416, 0.6054, 0.8741], ["Be", 0.4683, 0.0437, 0.8298], ["O", 0.2796, 0.4488, 0.7981], ["O", 0.7042, 0.2487, 0.7649], ["O", 0.9665, 0.2988, 0.8682], ["Be", 0.216, 0.4472, 0.9439], ["O", 0.0193, 0.5299, 0.9582], ["O", 0.9869, 0.1574, 0.7162], ["O", 0.1925, 0.8498, 0.865]]}, "structure_after_r2scan": {"lattice_angstrom": [[9.567, 5.524, 0.0], [-9.567, 5.524, 0.0], [0.0, 0.0, 44.813]], "sites_fractional": [["Ga", 0.0025, 0.506, 0.6259], ["Ga", 0.1659, 0.8329, 0.6253], ["Ga", 0.0001, 0.9976, 0.622], ["Ga", 0.162, 0.3253, 0.6266], ["Ga", 0.3361, 0.6614, 0.6275], ["Ga", 0.3334, 0.161, 0.6288], ["Ga", 0.4914, 0.4897, 0.6262], ["Ga", 0.672, 0.8354, 0.6256], ["Ga", 0.506, 0.0043, 0.6248], ["Ga", 0.6748, 0.3409, 0.627], ["Ga", 0.8372, 0.6686, 0.6246], ["Ga", 0.8373, 0.1726, 0.6281], ["N", 0.1728, 0.6685, 0.6124], ["N", 0.336, 0.9988, 0.6125], ["N", 0.1709, 0.1658, 0.6109], ["N", 0.3285, 0.4931, 0.6123], ["N", 0.5022, 0.8327, 0.6119], ["N", 0.5004, 0.3284, 0.6131], ["N", 0.6606, 0.6618, 0.6129], ["N", 0.8338, 0.0027, 0.6113], ["N", 0.6708, 0.172, 0.6122], ["N", 0.8378, 0.503, 0.6101], ["N", 0.0041, 0.8341, 0.6092], ["N", 0.003, 0.3379, 0.6125], ["Ga", 0.1675, 0.6667, 0.5685], ["Ga", 0.3335, 0.0004, 0.5685], ["Ga", 0.1682, 0.1673, 0.5679], ["Ga", 0.3323, 0.499, 0.5685], ["Ga", 0.4999, 0.8329, 0.5684], ["Ga", 0.5, 0.332, 0.5689], ["Ga", 0.6655, 0.6659, 0.5686], ["Ga", 0.8328, 0.0008, 0.5679], ["Ga", 0.6679, 0.1681, 0.5686], ["Ga", 0.8339, 0.5001, 0.5677], ["Ga", 0.0007, 0.8331, 0.5669], ["Ga", 0.0004, 0.334, 0.5687], ["N", 0.0, 0.5, 0.5539], ["N", 0.1667, 0.8333, 0.5539], ["N", 0.0, 0.0, 0.5539], ["N", 0.1667, 0.3333, 0.5539], ["N", 0.3333, 0.6667, 0.5539], ["N", 0.3333, 0.1667, 0.5539], ["N", 0.5, 0.5, 0.5539], ["N", 0.6667, 0.8333, 0.5539], ["N", 0.5, 0.0, 0.5539], ["N", 0.6667, 0.3333, 0.5539], ["N", 0.8333, 0.6667, 0.5539], ["N", 0.8333, 0.1667, 0.5539], ["Ga", 0.0, 0.5, 0.5102], ["Ga", 0.1667, 0.8333, 0.5102], ["Ga", 0.0, 0.0, 0.5102], ["Ga", 0.1667, 0.3333, 0.5102], ["Ga", 0.3333, 0.6667, 0.5102], ["Ga", 0.3333, 0.1667, 0.5102], ["Ga", 0.5, 0.5, 0.5102], ["Ga", 0.6667, 0.8333, 0.5102], ["Ga", 0.5, 0.0, 0.5102], ["Ga", 0.6667, 0.3333, 0.5102], ["Ga", 0.8333, 0.6667, 0.5102], ["Ga", 0.8333, 0.1667, 0.5102], ["N", 0.1667, 0.6667, 0.4959], ["N", 0.3333, 1.0, 0.4959], ["N", 0.1667, 0.1667, 0.4959], ["N", 0.3333, 0.5, 0.4959], ["N", 0.5, 0.8333, 0.4959], ["N", 0.5, 0.3333, 0.4959], ["N", 0.6667, 0.6667, 0.4959], ["N", 0.8333, 1.0, 0.4959], ["N", 0.6667, 0.1667, 0.4959], ["N", 0.8333, 0.5, 0.4959], ["N", 0.0, 0.8333, 0.4959], ["N", 1.0, 0.3333, 0.4959], ["Ga", 0.1667, 0.6667, 0.4522], ["Ga", 0.3333, 1.0, 0.4522], ["Ga", 0.1667, 0.1667, 0.4522], ["Ga", 0.3333, 0.5, 0.4522], ["Ga", 0.5, 0.8333, 0.4522], ["Ga", 0.5, 0.3333, 0.4522], ["Ga", 0.6667, 0.6667, 0.4522], ["Ga", 0.8333, 1.0, 0.4522], ["Ga", 0.6667, 0.1667, 0.4522], ["Ga", 0.8333, 0.5, 0.4522], ["Ga", 0.0, 0.8333, 0.4522], ["Ga", 1.0, 0.3333, 0.4522], ["N", 0.0, 0.5, 0.438], ["N", 0.1667, 0.8333, 0.438], ["N", 0.0, 0.0, 0.438], ["N", 0.1667, 0.3333, 0.438], ["N", 0.3333, 0.6667, 0.438], ["N", 0.3333, 0.1667, 0.438], ["N", 0.5, 0.5, 0.438], ["N", 0.6667, 0.8333, 0.438], ["N", 0.5, 0.0, 0.438], ["N", 0.6667, 0.3333, 0.438], ["N", 0.8333, 0.6667, 0.438], ["N", 0.8333, 0.1667, 0.438], ["Ga", 0.0, 0.5, 0.3943], ["Ga", 0.1667, 0.8333, 0.3943], ["Ga", 0.0, 0.0, 0.3943], ["Ga", 0.1667, 0.3333, 0.3943], ["Ga", 0.3333, 0.6667, 0.3943], ["Ga", 0.3333, 0.1667, 0.3943], ["Ga", 0.5, 0.5, 0.3943], ["Ga", 0.6667, 0.8333, 0.3943], ["Ga", 0.5, 0.0, 0.3943], ["Ga", 0.6667, 0.3333, 0.3943], ["Ga", 0.8333, 0.6667, 0.3943], ["Ga", 0.8333, 0.1667, 0.3943], ["N", 0.1667, 0.6667, 0.38], ["N", 0.3333, 1.0, 0.38], ["N", 0.1667, 0.1667, 0.38], ["N", 0.3333, 0.5, 0.38], ["N", 0.5, 0.8333, 0.38], ["N", 0.5, 0.3333, 0.38], ["N", 0.6667, 0.6667, 0.38], ["N", 0.8333, 1.0, 0.38], ["N", 0.6667, 0.1667, 0.38], ["N", 0.8333, 0.5, 0.38], ["N", 0.0, 0.8333, 0.38], ["N", 1.0, 0.3333, 0.38], ["H", 0.3333, 1.0, 0.3572], ["H", 0.1667, 0.1667, 0.3572], ["H", 0.3333, 0.5, 0.3572], ["H", 0.5, 0.8333, 0.3572], ["H", 0.6667, 0.6667, 0.3572], ["H", 0.6667, 0.1667, 0.3572], ["H", 0.8333, 0.5, 0.3572], ["H", 0.0, 0.8333, 0.3572], ["H", 1.0, 0.3333, 0.3572], ["Ga", 0.0042, 0.5062, 0.0005], ["Ga", 0.1647, 0.837, 0.0003], ["Ga", 0.997, 0.0037, 0.0012], ["Ga", 0.1666, 0.3342, 0.0029], ["Ga", 0.3272, 0.6612, 0.9988], ["Ga", 0.333, 0.1694, 0.0011], ["Ga", 0.5002, 0.5011, 0.0001], ["Ga", 0.6569, 0.8285, 0.9974], ["Ga", 0.4894, 0.9905, 0.996], ["Ga", 0.6727, 0.3365, 0.9984], ["Ga", 0.8338, 0.666, 0.0032], ["Ga", 0.8265, 0.1667, 0.0014], ["N", 0.1675, 0.6718, 0.0144], ["N", 0.3313, 0.0022, 0.0137], ["N", 0.1649, 0.1656, 0.0155], ["N", 0.3328, 0.499, 0.0158], ["N", 0.4938, 0.8295, 0.0141], ["N", 0.5044, 0.3344, 0.0134], ["N", 0.6673, 0.6685, 0.0148], ["N", 0.8269, 0.9973, 0.0134], ["N", 0.6573, 0.1628, 0.0129], ["N", 0.8352, 0.4987, 0.015], ["N", 0.9998, 0.8386, 0.0148], ["N", 0.9975, 0.335, 0.0143], ["Ga", 0.1677, 0.6675, 0.0579], ["Ga", 0.3341, 0.0003, 0.0574], ["Ga", 0.1667, 0.1664, 0.0586], ["Ga", 0.334, 0.5009, 0.0584], ["Ga", 0.4992, 0.833, 0.057], ["Ga", 0.5014, 0.3341, 0.0574], ["Ga", 0.6662, 0.6676, 0.0579], ["Ga", 0.8314, 0.9984, 0.0575], ["Ga", 0.6638, 0.1655, 0.057], ["Ga", 0.8333, 0.4989, 0.0583], ["Ga", 0.0007, 0.8346, 0.0583], ["Ga", 0.9995, 0.3338, 0.058], ["N", 0.0, 0.5, 0.0722], ["N", 0.1667, 0.8333, 0.0722], ["N", 0.0, 0.0, 0.0722], ["N", 0.1667, 0.3333, 0.0722], ["N", 0.3333, 0.6667, 0.0722], ["N", 0.3333, 0.1667, 0.0722], ["N", 0.5, 0.5, 0.0722], ["N", 0.6667, 0.8333, 0.0722], ["N", 0.5, 0.0, 0.0722], ["N", 0.6667, 0.3333, 0.0722], ["N", 0.8333, 0.6667, 0.0722], ["N", 0.8333, 0.1667, 0.0722], ["Ga", 0.0, 0.5, 0.1159], ["Ga", 0.1667, 0.8333, 0.1159], ["Ga", 0.0, 0.0, 0.1159], ["Ga", 0.1667, 0.3333, 0.1159], ["Ga", 0.3333, 0.6667, 0.1159], ["Ga", 0.3333, 0.1667, 0.1159], ["Ga", 0.5, 0.5, 0.1159], ["Ga", 0.6667, 0.8333, 0.1159], ["Ga", 0.5, 0.0, 0.1159], ["Ga", 0.6667, 0.3333, 0.1159], ["Ga", 0.8333, 0.6667, 0.1159], ["Ga", 0.8333, 0.1667, 0.1159], ["N", 0.1667, 0.6667, 0.1302], ["N", 0.3333, 1.0, 0.1302], ["N", 0.1667, 0.1667, 0.1302], ["N", 0.3333, 0.5, 0.1302], ["N", 0.5, 0.8333, 0.1302], ["N", 0.5, 0.3333, 0.1302], ["N", 0.6667, 0.6667, 0.1302], ["N", 0.8333, 1.0, 0.1302], ["N", 0.6667, 0.1667, 0.1302], ["N", 0.8333, 0.5, 0.1302], ["N", 0.0, 0.8333, 0.1302], ["N", 1.0, 0.3333, 0.1302], ["Ga", 0.1667, 0.6667, 0.1739], ["Ga", 0.3333, 1.0, 0.1739], ["Ga", 0.1667, 0.1667, 0.1739], ["Ga", 0.3333, 0.5, 0.1739], ["Ga", 0.5, 0.8333, 0.1739], ["Ga", 0.5, 0.3333, 0.1739], ["Ga", 0.6667, 0.6667, 0.1739], ["Ga", 0.8333, 1.0, 0.1739], ["Ga", 0.6667, 0.1667, 0.1739], ["Ga", 0.8333, 0.5, 0.1739], ["Ga", 0.0, 0.8333, 0.1739], ["Ga", 1.0, 0.3333, 0.1739], ["N", 0.0, 0.5, 0.1882], ["N", 0.1667, 0.8333, 0.1882], ["N", 0.0, 0.0, 0.1882], ["N", 0.1667, 0.3333, 0.1882], ["N", 0.3333, 0.6667, 0.1882], ["N", 0.3333, 0.1667, 0.1882], ["N", 0.5, 0.5, 0.1882], ["N", 0.6667, 0.8333, 0.1882], ["N", 0.5, 0.0, 0.1882], ["N", 0.6667, 0.3333, 0.1882], ["N", 0.8333, 0.6667, 0.1882], ["N", 0.8333, 0.1667, 0.1882], ["Ga", 0.0, 0.5, 0.2318], ["Ga", 0.1667, 0.8333, 0.2318], ["Ga", 0.0, 0.0, 0.2318], ["Ga", 0.1667, 0.3333, 0.2318], ["Ga", 0.3333, 0.6667, 0.2318], ["Ga", 0.3333, 0.1667, 0.2318], ["Ga", 0.5, 0.5, 0.2318], ["Ga", 0.6667, 0.8333, 0.2318], ["Ga", 0.5, 0.0, 0.2318], ["Ga", 0.6667, 0.3333, 0.2318], ["Ga", 0.8333, 0.6667, 0.2318], ["Ga", 0.8333, 0.1667, 0.2318], ["N", 0.1667, 0.6667, 0.2461], ["N", 0.3333, 1.0, 0.2461], ["N", 0.1667, 0.1667, 0.2461], ["N", 0.3333, 0.5, 0.2461], ["N", 0.5, 0.8333, 0.2461], ["N", 0.5, 0.3333, 0.2461], ["N", 0.6667, 0.6667, 0.2461], ["N", 0.8333, 1.0, 0.2461], ["N", 0.6667, 0.1667, 0.2461], ["N", 0.8333, 0.5, 0.2461], ["N", 0.0, 0.8333, 0.2461], ["N", 1.0, 0.3333, 0.2461], ["H", 0.3333, 1.0, 0.2689], ["H", 0.1667, 0.1667, 0.2689], ["H", 0.3333, 0.5, 0.2689], ["H", 0.5, 0.8333, 0.2689], ["H", 0.6667, 0.6667, 0.2689], ["H", 0.6667, 0.1667, 0.2689], ["H", 0.8333, 0.5, 0.2689], ["H", 0.0, 0.8333, 0.2689], ["H", 1.0, 0.3333, 0.2689], ["Be", 0.4157, 0.7006, 0.8445], ["Be", 0.0708, 0.2589, 0.8512], ["Be", 0.2251, 0.5443, 0.8132], ["Be", 0.8765, 0.8726, 0.7817], ["Be", 0.3501, 0.7263, 0.8998], ["O", 0.9257, 0.7744, 0.764], ["O", 0.526, 0.854, 0.7601], ["N", 0.933, 0.6545, 0.8139], ["N", 0.9462, 0.8386, 0.9184], ["Be", 0.2423, 0.4495, 0.8836], ["O", 0.9438, 0.2657, 0.7668], ["O", 0.3224, 0.2006, 0.9596], ["O", 0.5278, 0.9863, 0.6663], ["Be", 0.8864, 0.7774, 0.824], ["Be", 0.7112, 0.0667, 0.834], ["O", 0.0119, 0.0523, 0.9581], ["O", 0.739, 0.7495, 0.8031], ["N", 0.6025, 0.7761, 0.8558], ["Be", 0.4268, 0.1905, 0.7302], ["Be", 0.6779, 0.3111, 0.7306], ["O", 0.7803, 0.9974, 0.8174], ["Lu", 0.7338, 0.557, 0.7832], ["Be", 0.9918, 0.7772, 0.9462], ["O", 0.1654, 0.241, 0.7618], ["N", 0.5193, 0.6073, 0.7185], ["Be", 0.6326, 0.3549, 0.8452], ["O", 0.715, 0.0624, 0.8688], ["Be", 0.1487, 0.1295, 0.6701], ["O", 0.0475, 0.2236, 0.8159], ["Be", 0.9096, 0.8542, 0.6782], ["N", 0.3263, 0.9782, 0.8115], ["Be", 0.0086, 0.5735, 0.7988], ["Be", 0.1708, 0.6209, 0.942], ["O", 0.1576, 0.8264, 0.6676], ["Be", 0.5284, 0.0443, 0.7038], ["O", 0.7262, 0.3234, 0.8665], ["O", 0.985, 0.6692, 0.7144], ["O", 0.0017, 0.5376, 0.6678], ["Be", 0.8734, 0.3478, 0.7529], ["O", 0.1641, 0.316, 0.9618], ["Be", 0.8705, 0.517, 0.7304], ["Be", 0.0018, 0.3251, 0.9044], ["Be", 0.6079, 0.9036, 0.8779], ["Be", 0.0158, 0.326, 0.7978], ["Lu", 0.3437, 0.9205, 0.7584], ["O", 0.2568, 0.0984, 0.861], ["Be", 0.9836, 0.6809, 0.678], ["O", 0.857, 0.6706, 0.9627], ["Be", 0.3491, 0.2562, 0.8443], ["O", 0.1564, 0.4214, 0.9128], ["O", 0.223, 0.6107, 0.7383], ["Be", 0.9896, 0.1951, 0.6832], ["O", 0.9026, 0.1473, 0.9131], ["Be", 0.7954, 0.2002, 0.7044], ["Be", 0.9185, 0.1156, 0.9459], ["Be", 0.9338, 0.8147, 0.8854], ["N", 0.8471, 0.7308, 0.859], ["Be", 0.3277, 0.0086, 0.8791], ["O", 0.7203, 0.3617, 0.9564], ["Be", 0.888, 0.406, 0.8768], ["N", 0.3044, 0.6124, 0.9566], ["Be", 0.6956, 0.6956, 0.866], ["Be", 0.3212, 0.114, 0.793], ["Be", 0.3785, 0.2975, 0.687], ["O", 0.5439, 0.1864, 0.7146], ["Lu", 0.6677, 0.8317, 0.7215], ["O", 0.0067, 0.9989, 0.6633], ["Be", 0.2722, 0.9727, 0.6837], ["O", 0.4575, 0.4524, 0.6689], ["N", 0.4454, 0.9395, 0.9557], ["Be", 0.5277, 0.4781, 0.7386], ["Lu", 0.677, 0.5462, 0.6901], ["N", 0.4927, 0.3083, 0.9172], ["O", 0.7152, 0.3893, 0.6667], ["O", 0.6629, 0.3743, 0.8114], ["Be", 0.5002, 0.6422, 0.8784], ["Be", 0.1763, 0.1913, 0.9494], ["O", 0.2147, 0.724, 0.9137], ["Be", 0.5262, 0.4093, 0.889], ["Be", 0.5044, 0.8307, 0.6679], ["O", 0.3422, 0.9185, 0.7084], ["O", 0.8234, 0.1611, 0.9605], ["Be", 0.2703, 0.8004, 0.8086], ["N", 0.8435, 0.1776, 0.6699], ["Be", 0.4493, 0.3585, 0.9463], ["O", 0.1379, 0.2681, 0.6672], ["O", 0.5029, 0.8665, 0.9054], ["O", 0.9833, 0.9361, 0.8108], ["N", 0.2999, 0.1357, 0.672], ["Be", 0.1593, 0.1508, 0.8779], ["N", 0.6955, 0.4794, 0.7347], ["Be", 0.462, 0.6325, 0.9552], ["O", 0.8848, 0.3632, 0.9151], ["N", 0.8581, 0.6998, 0.6649], ["Be", 0.1918, 0.2658, 0.7974], ["N", 0.3442, 0.7076, 0.8147], ["N", 0.3238, 0.2477, 0.8085], ["O", 0.1736, 0.132, 0.9147], ["O", 0.8425, 0.9647, 0.7588], ["O", 0.4813, 0.0649, 0.864], ["Be", 0.6178, 0.2852, 0.9288], ["N", 0.8424, 0.3572, 0.7162], ["N", 0.675, 0.0395, 0.715], ["N", 0.8747, 0.8537, 0.712], ["Lu", 0.2124, 0.6863, 0.6957], ["Be", 0.7904, 0.1992, 0.9276], ["N", 0.159, 0.747, 0.7794], ["Lu", 0.7054, 0.6765, 0.9352], ["O", 0.6611, 0.8627, 0.6683], ["Lu", 0.4, 0.6308, 0.7659], ["O", 0.1456, 0.8415, 0.9586], ["Be", 0.1092, 0.6208, 0.7565], ["O", 0.6232, 0.1085, 0.8135], ["Be", 0.8847, 0.1303, 0.878], ["O", 0.9905, 0.0869, 0.8625], ["O", 0.3929, 0.3143, 0.7223], ["N", 0.323, 0.1032, 0.7563], ["Be", 0.6604, 0.2524, 0.7966], ["Be", 0.2824, 0.8873, 0.9392], ["O", 0.6338, 0.1567, 0.9158], ["Be", 0.9333, 0.7692, 0.73], ["Be", 0.8544, 0.4036, 0.6814], ["Be", 0.0264, 0.7651, 0.7872], ["Be", 0.5249, 0.861, 0.9423], ["Be", 0.0398, 0.9957, 0.9266], ["Be", 0.3405, 0.157, 0.9227], ["Be", 0.2218, 0.964, 0.8398], ["Be", 0.8779, 0.4344, 0.9441], ["Be", 0.9566, 0.0505, 0.8257], ["O", 0.2222, 0.3146, 0.8663], ["N", 0.3746, 0.6718, 0.6701], ["Be", 0.6967, 0.8336, 0.8243], ["Be", 0.4899, 0.0212, 0.9236], ["N", 0.6125, 0.7919, 0.9553], ["O", 0.9857, 0.5778, 0.8729], ["O", 0.5092, 0.5005, 0.7736], ["Be", 0.1265, 0.7113, 0.883], ["Be", 0.6345, 0.164, 0.8781], ["Be", 0.2761, 0.2156, 0.7488], ["Lu", 0.7129, 0.0534, 0.769], ["N", 0.5022, 0.5109, 0.9579], ["Be", 0.4344, 0.575, 0.6875], ["O", 0.5941, 0.5847, 0.8913], ["Be", 0.9285, 0.9988, 0.7289], ["Be", 0.0377, 0.2279, 0.7472], ["O", 0.0627, 0.4734, 0.8096], ["O", 0.9449, 0.5114, 0.7627], ["O", 0.3423, 0.0157, 0.9147], ["O", 0.5036, 0.3618, 0.8567], ["Be", 0.3986, 0.4058, 0.797], ["Be", 0.9222, 0.637, 0.8496], ["Be", 0.7004, 0.0262, 0.6786], ["N", 0.3466, 0.6125, 0.8762], ["Be", 0.471, 0.0461, 0.8299], ["O", 0.2825, 0.4525, 0.7992], ["O", 0.7054, 0.252, 0.7645], ["O", 0.9695, 0.3041, 0.8688], ["Be", 0.2191, 0.4499, 0.9442], ["O", 0.0213, 0.5317, 0.9585], ["O", 0.9947, 0.1517, 0.7166], ["O", 0.1948, 0.8534, 0.8656]]}, "definitions": "The barrier for holes is the channel's valence edge less the insulator's, and that for electrons is the insulator's conduction edge less the channel's. By our own rule, the glass's valence edge passes over one filled level for every 20 anions, which in oxides usually puts it 0.2 to 0.7 eV under the highest, and with nitrogen can put it further. Its conduction edge passes over up to as many empty levels that are spread over fewer than ten atoms.", "run_times": ["r²SCAN and HSE06 on the channel's crystal (4 atoms): 11 s on 16 vCPUs (Intel Xeon).", "melt, quench and vibrations of the glass with PET-MAD, 6 runs (153 atoms): 3,536 to 4,282 s each on 4 vCPUs (AMD EPYC).", "r²SCAN relaxation of the glass in the DFT code, 6 runs (153 atoms): 124 to 313 s each on 16 vCPUs (AMD EPYC, Intel Xeon).", "levels of the glass in the DFT code, once with HSE06 and twice with dielectric-dependent PBE0, 6 runs (153 atoms): 223 to 587 s each on 16 vCPUs (AMD EPYC).", "melt and quench of the insulator on the channel with PET-MAD, 10 runs (329 atoms): 925 to 2,318 s each on 16 vCPUs (AMD EPYC, Intel Xeon).", "r²SCAN relaxation of the stack in the DFT code, 10 runs (419 atoms): 372 to 817 s each on 16 vCPUs (AMD EPYC)."]}